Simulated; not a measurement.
{"formula": "CeHCl2", "space_group": "P6_3/mmc", "property": "Bader charges", "method": {"name": "r²SCAN+rVV10, with Bader's analysis of the density", "program": "our DFT code", "known_error": "In our tests on over 100 crystals, our DFT code's and VASP's mean charges of an element differed by 0.01 e in the median, and by about 0.3 e at most, in perchlorates, where our DFT code's match a calculation with all the electrons."}, "notes": ["A Bader charge is not an oxidation state: in a salt it's usually smaller, and in an alloy it also counts how the atoms share the space.", "Our own script averages the atoms' charges, and gives any maximum of the density on a bond between two like atoms of a non-metal or metalloid to those atoms.", "The remaining notes are on the crystal's structure and ground state.", "r²SCAN leaves the 4f electron of trivalent Ce at the Fermi level, which can make an insulator a metal. A partly filled 4f shell has several states in r²SCAN, and a calculation can end in one that is up to 0.1 eV per atom above the lowest.", "r²SCAN+rVV10 can choose the wrong magnetic order, or give one to a crystal that really has none."], "caution": "The crystal's structure or ground state is in some doubt; see the notes after the results.", "structure": {"cell": {"a": 3.968, "c": 12.852}, "sites": [["Ce", "2b", 0, 0, 0.25], ["H", "2c", "1/3", "2/3", 0.25], ["Cl", "4f", "1/3", "2/3", 0.6121]], "relaxed_in": "r²SCAN+rVV10", "starting_structure": "a calculated one from the Open Quantum Materials Database"}, "values": {"mean_charges_e": {"Ce": 1.97, "H": -0.58, "Cl": -0.7}, "mean_basin_volumes_Å3": {"Ce": 18.8, "H": 7.8, "Cl": 30.3}}, "ground_state": {"method": "r²SCAN+rVV10", "program": "our DFT code", "energy_above_hull_meV_per_atom": 0, "magnetic_order": "antiferromagnetic", "kind_of_order_is_decided_in_this_method": false}, "notes_on_the_results": {"notes": ["The remaining notes are on the crystal's structure and ground state.", "The magnetic order is undecided, since the states that were compared may fill their orbitals differently.", "In its magnetic order, a distortion strains the crystal by up to 0.4% and shifts atoms by up to 0.01 Å, which is averaged out in the structure that is given.", "Beside the open 4f shell of trivalent Ce, the gap in r²SCAN+rVV10 usually opens at the 4f levels, and one of this size was typically a third of HSE06's in our tests."]}, "run_times": {"this_property": ["Our DFT code, r²SCAN+rVV10 single point with Bader charges (16 atoms, 60 k-points, spin-polarised): 35 s on 16 vCPUs (AMD EPYC)."]}}